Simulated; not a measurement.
{"formula": "KGdTe4", "space_group": "P4/nbm", "property": "electric field gradients and quadrupole couplings", "method": {"name": "r²SCAN+rVV10", "program": "dft", "known_error": "In our tests on 74 crystals, none a known magnet or with a U, 83 quadrupole couplings lay typically 10% from the measured ones, but small ones can be far off, and in four salts with nearly degenerate d orbitals Fe's Mössbauer splittings were mostly 1.6 to 3 times too large."}, "notes": ["The gradients are for atoms at rest. Vzz is the tensor's principal value of largest size. A coupling is the size of eQVzz/h, for the isotope's tabulated quadrupole moment Q (Stone, IAEA, INDC(NDS)-0833, 2021).", "Spin–orbit coupling is left out, which can move the gradients at and beside Gd and Te. In our tests it moved some heavy elements' by next to nothing, and Bi's in Bi₂Se₃ by over half.", "The gradient at Gd is less sure than the known error says: in our tests on three metals, Gd's was 0.4 to 1.6 times the measured one.", "The gradients are those of the magnetic state, whose order, uneven filling of the orbitals or slight distortion can give a site a gradient or an asymmetry that the structure's symmetry forbids. Where it makes a site's atoms differ, the largest is given. An NQR line leaves out the hyperfine field of that order, which would split it.", "The remaining notes are on the crystal's structure and ground state.", "r²SCAN+rVV10 can choose the wrong magnetic order, or give one to a crystal that really has none."], "caution": "The crystal's structure or ground state is in some doubt; see the notes after the results.", "values": {"sites": {"K": {"Vzz_1e21_V_per_m2": -0.35, "asymmetry": 0.01, "Vzz_axis": "along c", "isotope": "39K", "quadrupole_coupling_size_MHz": 0.517, "highest_NQR_line_MHz": 0.258}, "Gd": {"Vzz_1e21_V_per_m2": 3.29, "asymmetry": 0.0, "isotope": "155Gd", "quadrupole_coupling_size_MHz": 101, "highest_NQR_line_MHz": 50.6}, "Te": {"Vzz_1e21_V_per_m2": 71.8, "asymmetry": 0.2}}}, "structure": {"origin_choice": 2, "cell": {"a": 6.85, "c": 8.642}, "sites": [["K", "2a", 0.25, 0.25, 0], ["Gd", "2b", 0.25, 0.25, 0.5], ["Te", "8m", 0.1056, 0.8944, 0.7147]], "relaxed_in": "r²SCAN+rVV10", "starting_structure": "a measured one from the Crystallography Open Database"}, "ground_state": {"method": "r²SCAN+rVV10", "program": "dft", "energy_above_hull_meV_per_atom": 0, "magnetic_order": "antiferromagnetic"}, "notes_on_the_results": {"notes": ["The remaining notes are on the crystal's structure and ground state.", "In r²SCAN+rVV10, a gap as narrow as this crystal's is often half the real one, or less."]}, "run_times": {"this_property": ["r²SCAN+rVV10 single point with electric field gradients (24 atoms, 4×4×4 k-mesh, spin-polarised): 66 s on 16 vCPUs (AMD EPYC)."]}}